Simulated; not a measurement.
{"subject": "Diffusion of one Re adatom on bare monoclinic ZrO₂(-111)", "series": ["Adatoms on bare monoclinic ZrO₂(-111), in which the adatom changes", "Re adatoms on bare faces of compounds and semiconductors, in which the substrate changes"], "substrate": "The cell has Zr₃₆O₇₂ and one adatom, in 11.97 × 12.18 Å at 114°, and is 24.3 Å high. The slab was cut from the bulk crystal, with 3 trilayers, of which the lowest is held. Its back is bare. Its lattice constants are r²SCAN+rVV10's. The clean slab was relaxed in each semilocal method, also from one random shake, which found nothing lower by over 0.02 eV.", "method": {"r²SCAN+rVV10": "Plane-wave PAW in the DFT code, with a cutoff of 570 eV (the middle of a smooth one), 2 × 2 k-points centred on Γ, Gaussian smearing of 0.01 eV extrapolated to zero, and a dipole correction. Spin is collinear, with a free moment. Each site and saddle is converged to 0.03 eV/Å on DFT's own forces, and each saddle's DFT curvature along its path is negative or nearly zero, unless a doubt says otherwise. Forces had an SCF tolerance of 1e-6 eV an atom, which is looser than the default. Each energy had the default, and the program's search for lower electronic states.", "rev-vdW-DF2": "Converged in the same way in the same cell, with a cutoff of 510 eV. Its points began at r²SCAN+rVV10's, and it had no search of its own for other sites or paths.", "PBEsol": "Converged in the same way in the same cell, with a cutoff of 510 eV. Its points began at r²SCAN+rVV10's, and it had no search of its own for other sites or paths.", "HSE06+D3(BJ)": "Single points on r²SCAN+rVV10's structures, at 510 eV, with the search for lower electronic states. D3 has its published weights, under which its coefficients can jump along a path, so the barriers are HSE06's without it. Only each route's highest saddle was repeated.", "search": "The learned potential PET-MAD-S v1.6.0, corrected to this case's 372 r²SCAN+rVV10 points, proposed the structures. From 30 unlike places it found 18 sites and traced 30 paths between sites. Exchange with the surface's atoms isn't covered. Every energy here is DFT's, but which sites a saddle joins, and the stability of each point in other directions, rest on that corrected potential. Routes that stop at a minimum beneath the surface weren't sought.", "left_out": "The energies have no zero-point or thermal part, and no spin–orbit coupling. The cell is neutral, and the surface has no defects but those named."}, "known_errors": ["Against 87 measured barriers on flat faces, mostly of metals, r²SCAN+rVV10's median error is 26% (0.08 eV), more often too high than too low, which misses our mark of 20%. Between cases that share an adatom or a substrate and differ by over 0.1 eV, it has the right order in 169 of 186 pairs, with a mean error of 47% of the mean difference. The measurements have errors too, and those of different laboratories sometimes differ severalfold. Only 9 of them aren't on metals (Ge(001), Si(001), TiO2(110), graphene), and there the median error is 31% (0.09 eV), or 26% in PBEsol.", "Against 26 measured adsorption energies of metal atoms, nearly all on metals, r²SCAN+rVV10's median error is 26% (0.53 eV; always guessing the measured median gives 15%), and it binds too strongly in 21. That misses our mark of 10%.", "A harder search from other starts, begun on another potential, was made for 19 random cases of this sort (4 slower ones, on the less symmetric faces above all, had not ended, and may do worse). It changed 1 of 18 barriers by over 0.03 eV (+0.12 eV), and 3 more had a value in only one of the searches. Rearranged structures are only met by chance, and it met one over 0.1 eV below the usual search's lowest in 4 of those cases. In one its lowest site was 0.1 eV (3%) lower.", "Thicker or wider slabs of this sort weren't tried with an adatom."], "meanings": "An adsorption energy is from the clean slab and the free atom, and is negative where the atom binds. A barrier for hopping is the highest saddle on the lowest route that was found from the adatom's lowest site to a copy of it, less that site's energy. A structure counts as rearranged, and not as a site, if an atom of the slab has left its place, or if the adatom lies over 2 Å below where it would touch the slab from above (by covalent radii).", "doubts": ["Some of these results are doubtful; see the notes after them."], "energies_eV": {"barrier for hopping, in any other direction": {"r²SCAN+rVV10": 1.003, "rev-vdW-DF2": 1.273, "PBEsol": 1.53, "HSE06": 0.945}, "adsorption energy": {"r²SCAN+rVV10": -2.304, "rev-vdW-DF2": -2.48, "PBEsol": -3.06, "HSE06+D3(BJ)": -1.908}, "adsorption energy in the rearranged structure": {"r²SCAN+rVV10": -3.438}}, "not_found": ["The barrier for hopping in the easiest direction isn't given in r²SCAN+rVV10, rev-vdW-DF2, PBEsol and HSE06, as r²SCAN+rVV10's lowest route runs below the site from which it starts, by 0.42 eV on the corrected potential, so the atom may be trapped on the way. That route's top lies 0.96, 1.22, 1.53 and 0.66 eV above the site."], "agreement_between_methods": ["The adsorption energy spans 1.152 eV among these 4 methods, or 47% of their mean size.", "They agree on the sign of each energy that more than one of them gives."], "routes_in_r²SCAN+rVV10": {"barrier for hopping, in any other direction": "On the corrected potential the route has 7 moves, of 1.9, 1.4, 0.4, 3.0, 1.9, 0.8 and 0.3 Å, and advances by (-0.7, -7.4) Å."}, "sites_and_saddles_in_r²SCAN+rVV10": {"lowest site": {"nearest_neighbours_A": "1 O at 2.00, 1 O at 2.01, 1 O at 2.35, 1 Zr at 2.62, 1 Zr at 2.68, 1 Zr at 2.78", "height_over_the_clean_slab's_outermost_atom_A": 0.24, "most_displaced_atom_of_the_slab": "O, by 0.64 Å", "adatom's_Bader_charge_e": 0.39, "adatom's_Hirshfeld_moment_muB": 0.91, "cell's_moment_muB": 1.0, "highest_filled_and_lowest_empty_level_at_the_sampled_k_points_from_the_vacuum_eV": {"r²SCAN+rVV10": [-4.51, -2.8], "HSE06+D3(BJ)": [-4.83, -2.38]}, "atoms_around_the_adatom_A": "Re 0.00 0.00 0.00; O 0.02 1.99 -0.14; O -0.13 -0.07 -2.00; O -0.62 -2.15 -0.73; Zr -2.11 -0.70 -1.39; Zr 1.34 1.48 -1.79; Zr 1.22 -1.90 -1.62; O -2.70 1.43 -0.77; O 2.46 -0.35 -2.42; O 3.15 1.46 -0.70; Zr -1.45 3.21 -1.17; O -0.40 2.60 -2.73; O 3.15 -2.39 -0.83; O -3.21 -2.36 -0.75; O -2.08 -1.24 -3.41"}, "saddle of the hop in the easiest direction, whose barrier isn't given": {"energy_over_the_lowest_site_eV": 0.962, "nearest_neighbours_A": "1 O at 1.86, 1 Zr at 2.65", "height_over_the_clean_slab's_outermost_atom_A": 1.63, "most_displaced_atom_of_the_slab": "O, by 0.25 Å", "adatom's_Bader_charge_e": 0.19, "adatom's_Hirshfeld_moment_muB": 2.81, "cell's_moment_muB": 3.0, "highest_filled_and_lowest_empty_level_at_the_sampled_k_points_from_the_vacuum_eV": {"r²SCAN+rVV10": [-3.87, -2.78], "HSE06+D3(BJ)": [-4.08, -2.36]}, "adatom's_rough_share_of_the_motion_along_the_path": 0.95, "atoms_around_the_adatom_A": "Re 0.00 0.00 0.00; O 0.94 -0.52 -1.51; Zr -0.89 0.40 -2.46; O 0.47 2.01 -2.69; O -2.05 -1.62 -2.23; O -1.98 2.30 -2.10; Zr 1.86 -1.43 -3.14; O 0.13 -0.54 -4.05; O 0.62 -3.04 -2.69"}, "saddle of the hop in another direction": {"energy_over_the_lowest_site_eV": 1.003, "nearest_neighbours_A": "1 O at 1.95, 1 O at 2.49, 1 Zr at 2.74, 1 Zr at 2.78", "height_over_the_clean_slab's_outermost_atom_A": 0.73, "most_displaced_atom_of_the_slab": "O, by 0.59 Å", "adatom's_Bader_charge_e": 0.21, "adatom's_Hirshfeld_moment_muB": 2.75, "cell's_moment_muB": 3.0, "highest_filled_and_lowest_empty_level_at_the_sampled_k_points_from_the_vacuum_eV": {"r²SCAN+rVV10": [-4.84, -3.17], "HSE06+D3(BJ)": [-5.07, -2.68]}, "adatom's_rough_share_of_the_motion_along_the_path": 0.69, "atoms_around_the_adatom_A": "Re 0.00 0.00 0.00; O -0.47 -1.50 -1.15; O 0.01 0.70 -2.39; Zr -1.98 0.22 -1.89; Zr 1.38 -1.11 -2.14; O 0.15 2.96 -0.73; Zr 1.34 2.31 -2.20; O -3.05 -1.48 -1.28; O -2.57 2.23 -1.29; O 3.27 -1.57 -1.33; O 2.54 0.46 -2.88; O 3.20 2.26 -1.18"}, "other site 1": {"energy_over_the_lowest_site_eV": 0.405, "nearest_neighbours_A": "1 O at 1.86, 1 O at 2.48, 1 Zr at 2.85, 1 Zr at 2.96", "height_over_the_clean_slab's_outermost_atom_A": 0.96, "most_displaced_atom_of_the_slab": "O, by 0.43 Å", "adatom's_Bader_charge_e": 0.17, "adatom's_Hirshfeld_moment_muB": 2.78, "cell's_moment_muB": 3.0, "highest_filled_and_lowest_empty_level_at_the_sampled_k_points_from_the_vacuum_eV": {"r²SCAN+rVV10": [-4.65, -3.31]}, "atoms_around_the_adatom_A": "Re 0.00 0.00 0.00; O -0.16 -1.63 -0.89; O -0.67 0.72 -2.28; Zr -1.97 -0.85 -1.88; Zr 1.35 1.31 -2.29; O 1.79 -0.68 -2.92; O -3.04 1.08 -1.42; O 0.20 3.11 -2.01; Zr 0.84 -2.64 -2.50; O 3.34 0.92 -1.55; Zr -1.83 2.58 -2.15; O -0.96 -1.82 -3.39; O 2.64 -2.68 -1.42"}, "rearranged structure": {"energy_over_the_lowest_site_eV": -1.134, "nearest_neighbours_A": "1 O at 1.83, 1 O at 1.95, 1 Zr at 2.65, 1 Zr at 2.77", "height_over_the_clean_slab's_outermost_atom_A": 0.53, "most_displaced_atom_of_the_slab": "O, by 1.62 Å, with its neighbours 1 Re at 1.83, 1 Zr at 2.03 Å", "adatom's_Bader_charge_e": 0.32, "adatom's_Hirshfeld_moment_muB": 0.69, "cell's_moment_muB": 1.0, "highest_filled_and_lowest_empty_level_at_the_sampled_k_points_from_the_vacuum_eV": {"r²SCAN+rVV10": [-4.2, -3.25]}, "atoms_around_the_adatom_A": "Re 0.00 0.00 0.00; O -1.83 0.18 0.04; O 1.77 0.61 -0.52; Zr 0.52 2.05 -1.60; Zr 0.00 -2.23 -1.63; O 2.00 -1.61 -1.95; Zr -2.65 0.36 -1.81; O -1.33 1.87 -2.62; O -2.03 -1.61 -2.38; O 1.60 1.18 -3.07; Zr 3.20 0.04 -2.07; O -0.59 3.82 -1.04; O -1.26 -3.78 -0.96"}}, "clean_surface": {"band_edges_on_a_Γ_centred_2x2_mesh_from_the_vacuum_eV": {"r²SCAN+rVV10": [-6.85, -2.73], "HSE06+D3(BJ)": [-7.54, -2.34]}, "the_same_at_the_k_points_of_the_adatom's_runs,_which_can_miss_the_edges": {"r²SCAN+rVV10": [-6.85, -2.73], "HSE06+D3(BJ)": [-7.54, -2.34]}}, "free_atom": {"moment_muB": {"r²SCAN+rVV10": 5.0, "rev-vdW-DF2": 5.0, "PBEsol": 5.0, "HSE06+D3(BJ)": 5.0}}, "notes_on_the_results": {"doubts": ["The search in r²SCAN+rVV10 ended with a site or path that DFT hadn't converged and that might change a barrier.", "r²SCAN+rVV10 converged on a lower minimum than the one given, which the search's last paths don't include, so it may have missed a lower site.", "The search met a structure in which the atom has gone beneath the surface, or displaced or reacted with its atoms, and which is 1.13 eV lower in r²SCAN+rVV10. So any barriers are those of a metastable adatom, and the barrier to that structure, which wasn't calculated, may be lower.", "In r²SCAN+rVV10 a path between sites that is lower than the hop leads down into a rearranged structure, on the corrected potential. It wasn't counted as a hop, so the atom may well sink or react before it hops, and no rates are given.", "At the lowest site the atom lies within the top layers, with six or more of their atoms around it, so it is no ordinary adatom.", "For the lowest site, the program warned in HSE06+D3(BJ) that D3's coefficients switch near this geometry, which affects the adsorption energy.", "In r²SCAN+rVV10, rev-vdW-DF2, PBEsol and HSE06+D3(BJ) the spin differs between a site and its saddle. The barrier assumes that it changes freely, and a crossing of the two states elsewhere on the path could lie higher."]}, "run_times": ["r²SCAN+rVV10 relaxation of a clean slab (108 atoms): 218 s on 16 vCPUs (AMD EPYC).", "search for sites and paths on the learned potential PET-MAD-S v1.6.0 (109 atoms): 907 s on 16 vCPUs (AMD EPYC).", "r²SCAN+rVV10 single points that steer the search in the DFT code, 34 runs (109 atoms): 254 to 1,819 s each on 16 vCPUs (AMD EPYC, AMD EPYC 9755, Intel Xeon, Intel Xeon 6975P-C).", "search for sites and paths on the learned potential PET-MAD-S v1.6.0, corrected to the DFT points so far, 10 runs (109 atoms): 6,455 to 23,684 s each on 16 vCPUs (AMD EPYC, Intel Xeon).", "r²SCAN+rVV10 points that settle a minimum, and its search for lower states, in the DFT code, 4 runs (109 atoms): 1,284 to 2,653 s each on 16 vCPUs (Intel Xeon).", "r²SCAN+rVV10 points that settle a saddle, and its search for lower states, in the DFT code, 8 runs (109 atoms): 831 to 4,587 s each on 16 vCPUs (AMD EPYC, Intel Xeon).", "r²SCAN+rVV10 points that settle a saddle, and its search for lower states, in the DFT code, 19 runs (109 atoms): 61 to 319 s each on one H100.", "r²SCAN+rVV10 single points that steer the search in the DFT code, 21 runs (109 atoms): 15 to 37 s each on one H100.", "r²SCAN+rVV10 points that settle a minimum, and its search for lower states, in the DFT code, 7 runs (109 atoms): 46 to 107 s each on one H100.", "r²SCAN+rVV10 single point of a clean slab, with the search for lower states, in the DFT code (108 atoms): 150 s on 16 vCPUs (AMD EPYC).", "r²SCAN+rVV10 states of a free atom in the DFT code (1 atoms): 43 s on 8 vCPUs (AMD EPYC).", "r²SCAN+rVV10 single point of a clean slab, for its band edges, in the DFT code (108 atoms): 8 s on one H200.", "r²SCAN+rVV10 single points for the adatom's vibrations in the DFT code, 3 runs (109 atoms): 33 to 42 s each on one H100.", "rev-vdW-DF2 relaxation of a clean slab, 2 runs (108 atoms): 67 to 206 s each on 16 vCPUs (AMD EPYC).", "rev-vdW-DF2 single point of a clean slab, with the search for lower states, in the DFT code (108 atoms): 173 s on 16 vCPUs (AMD EPYC).", "rev-vdW-DF2 states of a free atom in the DFT code (1 atoms): 25 s on 8 vCPUs (AMD EPYC).", "rev-vdW-DF2 points that settle a saddle, and its search for lower states, in the DFT code, 5 runs (109 atoms): 53 to 76 s each on one H100.", "rev-vdW-DF2 points that settle a minimum, and its search for lower states, in the DFT code (109 atoms): 84 s on one H100.", "PBEsol relaxation of a clean slab, 2 runs (108 atoms): 64 to 181 s each on 16 vCPUs (AMD EPYC).", "PBEsol single point of a clean slab, with the search for lower states, in the DFT code (108 atoms): 227 s on 16 vCPUs (Intel Xeon).", "PBEsol states of a free atom in the DFT code (1 atoms): 14 s on 8 vCPUs (AMD EPYC).", "PBEsol points that settle a saddle, and its search for lower states, in the DFT code, 5 runs (109 atoms): 71 to 101 s each on one H100.", "PBEsol points that settle a minimum, and its search for lower states, in the DFT code (109 atoms): 71 s on one H100.", "HSE06+D3(BJ) single point of a clean slab, with the search for lower states, in the DFT code (108 atoms): 49 s on one H200.", "HSE06+D3(BJ) states of a free atom in the DFT code (1 atoms): 29 s on 8 vCPUs (AMD EPYC).", "HSE06+D3(BJ) single point of a clean slab, for its band edges, in the DFT code (108 atoms): 12 s on one H200.", "HSE06+D3(BJ) single points, with the search for lower states, in the DFT code (109 atoms): 246 s on one H100."]}